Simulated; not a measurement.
{"formula": "AgBSe2", "space_group": "I-42d", "property": "point defect", "of": {"defect": "Se vacancy"}, "method": {"name": "r²SCAN supercell at one k-point, searched from several starting structures in PBEsol, corrected for its size, and set against HSE06's band edges", "program": "VASP 6.6.1, with our DFT code for the band edges and the permittivity, and pydefect 0.10.1 for the correction", "known_error": "Seven anion vacancies' levels were 0.6 eV from measured ones on average; formation energies were 0.5 eV off for Schottky and Frenkel pairs, nearly all in halides, and a like calculation of neutral oxygen vacancies was 0.8 eV off."}, "notes": ["Charges from +2 to −4 were calculated, in a supercell of 48 atoms whose images lie 10.2 Å apart. There, at one mean-value k-point, away from Γ, VASP relaxed 19 defect structures with PBEsol, and then, with r²SCAN, the best at each charge that the defect held. A relaxation stops, often at its first step in the second functional, once it is predicted to gain under 4 meV more in the first or 8 meV in the second, and that gain is counted. One that runs out of steps may have up to 50 meV left. The size correction (after Kumagai and Oba) uses a static permittivity of 9.3 to 10.8 by axis.", "The remaining notes are on the crystal's structure and ground state.", "r²SCAN puts Cu's and Ag's filled d levels too high, so such a compound's gap is typically 0.6 to 1.1 eV too narrow, and can close."], "caution": "Some of these results are doubtful; see the notes after them.", "values": {"stable_charges": null, "transition_levels": null, "formation_energy_with_fermi_level_at_valence_band_top_eV": null, "formation_energy_with_fermi_level_in_mid_gap_eV": null}, "structure": {"cell": {"a": 5.79, "c": 9.119}, "sites": [["Ag", "4a", 0, 0, 0], ["B", "4b", 0, 0, 0.5], ["Se", "8d", 0.3302, 0.25, 0.125]], "relaxed_in": "r²SCAN", "starting_structure": "a calculated one from the Alexandria database"}, "ground_state": {"method": "r²SCAN", "program": "our DFT code", "energy_above_hull_meV_per_atom": 54, "magnetic_order": "none"}, "notes_on_the_results": {"notes": ["The band edges are HSE06's, by our DFT code, 2.6 eV apart. Aligned by the mean electrostatic potential, HSE06's valence-band top lies 0.35 eV below r²SCAN's, and its conduction-band bottom 0.13 eV above r²SCAN's, whose gap is 2.13 eV with the supercell's settings. Unless it is said below, a deep level stays put while those edges move, so its depth changes by that edge's shift.", "The defect's levels aren't settled, since at a charge of +2, −3 and −4 the whole cell rearranged. Started from the same rearrangement, the perfect supercell gains nothing that matters in PBEsol, so the rearrangement is the defect's own, and reaches too far for this cell.", "The study goes on without counting those runs of the defect, so none of the numbers below is settled. That leaves no calculated state at a charge of −3 and −4, though one there may be stable. It may lie far lower, so any formation energy below may be far too high, and any charge beyond those that were calculated is a guess. As the Fermi level rises through the gap, the defect's charge goes from 0 to −1, then −2. (0/−1) lies 1.61 eV above the valence-band top and 1.01 eV below the conduction-band bottom. (−1/−2) lies 1.78 eV above the valence-band top and 0.84 eV below the conduction-band bottom.", "At a charge of 0, one Ag atom nearby moves 2.3 Å, into the empty site, and then has 2 B at 2.25 Å and 1 Ag at 2.84 Å. At a charge of −1, with one unpaired electron and 58% of the atoms' spin on two B and one Ag, one Ag atom nearby moves 2.5 Å, into the empty site, and then has 2 B at 2.20 Å and 1 Ag at 2.73 Å. At a charge of −2, one Ag atom nearby moves 2.6 Å, into the empty site, and then has 1 B at 2.21 Å, 1 Se at 2.54 Å and 1 Ag at 2.57 Å, while one other Ag atom moves 2.4 Å.", "Formation energy, not settled: 1.67 eV with the Fermi level in mid-gap (1.67 eV at the valence-band top and −0.18 eV at the conduction-band bottom), under the conditions of growth that favour the defect most, with a chemical potential, counted from the element at 0 K, of −0.11 eV for Se, in equilibrium with solid BSe from our own calculations and solid BSe₂ from the Materials Project. Where the energy is below zero, the defect would form until it had moved the Fermi level. These energies put the crystal 54 meV per atom above its competing phases of other formulas, so it is taken as level with them, which narrows the chemical potentials' range or fixes them.", "At a charge of −1 the defect can capture a hole from the valence-band top, which frees 1.61 eV. Its luminescence isn't settled, since its levels aren't, so these numbers are only for information. The atoms then move, by 6.6 amu^½ Å in mass-weighted distance, and give 0.31 eV to phonons, so the emission peaks at 1.30 eV. Of that relaxation, 0.04 eV is the correction for the cell's size, mostly for the ions' polarisation beyond it. The motion and its forces are only those within the cell. By the forces that set off that motion, the phonons' mean energy is 39 meV, and so the Huang–Rhys factor is 7.8. That makes the band 0.26 eV wide at half its height in the cold, and 0.32 eV at 300 K. The two states' parabolas cross 1.4 eV up, which is the classical barrier to capture without light. Any error in HSE06's gap passes into these energies.", "At a charge of +2, 0, −3 and −4 at least one starting structure didn't settle, or rearranged the whole cell, and is left out. At a charge of +1 the defect misses being stable only because an empty level with a wide orbital is taken to move with the valence-band top. If that level is really the defect's own, the defect may turn positive in the gap after all.", "These further numbers aren't settled. States at a charge of +2, −3 and −4 aren't counted, since the whole cell rearranged. If they are counted, then by r²SCAN's own states, at +2, +1, 0, −1, −2, −3 and −4, (+2/0) lies 0.47 eV above the valence-band top, (−1/−4) lies 0.85 eV below the conduction-band bottom and the uncounted state at a charge of −3 misses being stable by 0.55 eV.", "At a charge of 0, −1 and −2 it has in effect become Ag on Se's site beside a vacancy of Ag. No barrier to that change was calculated, so a plain vacancy may persist, with other levels. Only the nearest neighbours are listed, so longer bonds may be left out."]}, "run_times": {"this_property": ["Our DFT code, r²SCAN single point (8 atoms, 75 k-points): 8 s on 4 vCPUs (Intel Xeon Platinum 8488C).", "Our DFT code, HSE06 single point with band energies (8 atoms, 75 k-points, bands at 5 k-points): 72 s on 16 vCPUs (Intel Xeon).", "Our DFT code, r²SCAN single point with band energies (8 atoms, 5×5×5 k-mesh, bands at 4 k-points): 7 s on 4 vCPUs (Intel Xeon).", "Our DFT code, r²SCAN DFPT Γ-point phonons, permittivity and Born charges with their ground state (8 atoms, 5×5×5 k-mesh, further k-points of its own for the field's response): 32 s on 16 vCPUs (AMD EPYC).", "pydefect, finite-size charge corrections, 24 runs: 1 to 3 s each on 4 vCPUs, summing to 60 s.", "Its runs, timed or not, include those on the perfect crystal, and any on an element, but not those behind its hull of competing phases."]}}